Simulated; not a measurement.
{"formula": "InAlS3", "space_group": "Cmc2_1", "property": "dielectric response", "method": {"name": "r²SCAN perturbation theory for the field, and r²SCAN+rVV10 finite displacements for the vibrations, at 0 K", "program": "dft", "known_error": "In our tests against measurements, in r²SCAN, electronic permittivities of main-group and closed-shell compounds were typically 4% too high (65 crystals), and static ones under 20 were 4% off (85, mostly measured at room temperature)."}, "notes": ["The indices and the reflectance, at normal incidence, hold well below the gap and above the vibrations, and the polarisability is by Clausius and Mossotti's relation. A single permittivity is a mean over directions, and the single index and the reflectance follow from the mean electronic permittivity. The principal indices are listed lowest first, and the birefringence is their spread.", "Tensors have x along a and y in the plane of a and b, and a Born tensor is that of the atom at its site's listed position, with a row for each direction of the field. An element's sites are numbered in the structure's order.", "The listed frequencies are harmonic, at Γ and transverse, with each degenerate set given once. Stability away from Γ wasn't calculated.", "The static permittivity is for a cell that keeps its shape, so it leaves out any part from a piezoelectric strain.", "The remaining notes are on the crystal's structure and ground state.", "The gap in r²SCAN+rVV10 is typically 20 to 30% too narrow, by our tests."], "structure": {"cell": {"a": 3.763, "b": 19.274, "c": 6.139}, "sites": [["In", "4a", 0, 0.1665, 0], ["Al", "4a", 0, 0.3857, 0.0603], ["S", "4a", 0, 0.065, 0.7016], ["S", "4a", 0, 0.2808, 0.2391], ["S", "4a", 0, 0.3949, 0.6996]], "relaxed_in": "r²SCAN+rVV10", "starting_structure": "a calculated one from the Alexandria database"}, "values": {"static_permittivity": 9.74, "electronic_permittivity": 5.45, "ionic_permittivity": 4.29, "refractive_index": 2.34, "principal_refractive_indices": [2.181, 2.404, 2.413], "birefringence": 0.232, "reflectance_below_the_gap": 0.16, "electronic_polarisability_Å3_per_formula_unit": 15.9, "static_permittivity_tensor": [[10.8, 0, 0], [0, 6.55, 0], [0, 0, 11.9]], "electronic_permittivity_tensor": [[5.78, 0, 0], [0, 4.76, 0], [0, 0, 5.82]], "born_charges_e": [{"site": "In", "mean": 3.36, "tensor": [[3.81, 0, 0], [0, 2.61, 0.29], [0, 0.42, 3.65]]}, {"site": "Al", "mean": 2.48, "tensor": [[2.74, 0, 0], [0, 1.59, -0.08], [0, -0.5, 3.11]]}, {"site": "S1", "mean": -1.82, "tensor": [[-2.54, 0, 0], [0, -1.14, -0.21], [0, -0.3, -1.77]]}, {"site": "S2", "mean": -2.09, "tensor": [[-1.98, 0, 0], [0, -2.05, -0.25], [0, -0.24, -2.23]]}, {"site": "S3", "mean": -1.94, "tensor": [[-2.03, 0, 0], [0, -1.0, -0.41], [0, -0.21, -2.78]]}], "infrared_active_frequencies_cm-1": [63, 90, 108, 124, 126, 134, 165, 176, 183, 209, 228, 261, 265, 295, 305, 340, 342, 409, 410, 428, 474, 484], "permittivity_that_each_adds": [0.0, 0.0, 0.15, 0.23, 0.08, 0.62, 0.15, 0.45, 0.15, 0.01, 0.55, 0.11, 0.59, 0.17, 0.0, 0.0, 0.04, 0.4, 0.21, 0.0, 0.37, 0.0], "other_optical_frequencies_cm-1": [46, 120, 188, 267, 409], "highest_polar_longitudinal_frequency_cm-1": 524}, "ground_state": {"method": "r²SCAN+rVV10", "program": "dft", "energy_above_hull_meV_per_atom": 3, "magnetic_order": "none"}, "notes_on_the_results": {"notes": ["Light that passes straight through the layers has indices of 2.404 and 2.413, which differ by 0.009.", "For a field straight across the layers the static permittivity is 6.55. Of the 4.29 that the ions add to the mean permittivity, 0.62 comes from the vibration at 134 cm⁻¹ (kinetic energy 61% S, 26% In and 13% Al), 0.59 from that at 265 cm⁻¹ (81% S and 17% In) and 0.55 from that at 228 cm⁻¹ (77% S and 20% In). The lowest vibration that adds 0.1 or more is at 108 cm⁻¹ (50% In, 36% S and 14% Al), and adds 0.15. The polar vibrations' mean frequency, weighted by what each adds and taken over inverse squares, is 189 cm⁻¹.", "The lowest optical vibration's kinetic energy is 64% In and 28% S, and the highest one's 63% Al and 36% S."]}, "run_times": {"this_property": ["r²SCAN+rVV10 finite-difference Γ-point phonons with their ground state (10 atoms, 60 k-points): 45 s on 16 vCPUs (AMD EPYC).", "r²SCAN DFPT permittivity and Born charges with their ground state (10 atoms, 60 k-points, further k-points of its own for the field's response): 11 s on 16 vCPUs (AMD EPYC).", "Together these used 15 vCPU-minutes."]}}